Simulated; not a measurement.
{"formula": "Na3Sc2(PO4)3", "space_group": "Cc", "property": "refractive index and optical absorption", "method": {"name": "r²SCAN by independent particles, moved to HSE06's gap, without excitons, local fields, phonons or spin–orbit coupling", "program": "dft", "known_error": "In our tests on 54 crystals with direct gaps over 1.2 eV, it missed the refractive index measured below the gap by 3% on average, while Abbe numbers were about a quarter too high, and absorption near the edge was often only half the measured."}, "notes": ["The onsets share the error of HSE06's gap. In our tests on 19 crystals other than halides to which it gave over 6 eV, HSE06 missed the measured gap, mostly an edge of absorption, by 0.65 eV on average, and was usually too narrow.", "Coordinates of k are in the reciprocal axes of the conventional cell.", "The remaining notes are on the crystal's structure and ground state.", "The gap in r²SCAN is typically 20 to 30% too narrow, by our tests."], "structure": {"cell": {"a": 15.402, "b": 8.931, "c": 9.108, "beta": 123.4}, "sites": [["Na", "4a", 0, 0.075, 0], ["Na", "4a", 0.1398, 0.3514, 0.7616], ["Na", "4a", 0.3339, 0.1098, 0.0841], ["Sc", "4a", 0.2274, 0.2531, 0.2667], ["Sc", "4a", 0.4261, 0.247, 0.8708], ["P", "4a", 0.1866, 0.1096, 0.5823], ["P", "4a", 0.3308, 0.4543, 0.0719], ["P", "4a", 0.4686, 0.1095, 0.5602], ["O", "4a", 0.072, 0.3136, 0.1208], ["O", "4a", 0.0813, 0.1787, 0.5265], ["O", "4a", 0.1814, 0.0607, 0.1039], ["O", "4a", 0.2129, 0.1336, 0.4448], ["O", "4a", 0.2539, 0.348, 0.0781], ["O", "4a", 0.2672, 0.4506, 0.4045], ["O", "4a", 0.27, 0.1815, 0.7602], ["O", "4a", 0.3845, 0.1831, 0.3856], ["O", "4a", 0.3903, 0.4472, 0.7361], ["O", "4a", 0.4111, 0.3601, 0.0615], ["O", "4a", 0.4409, 0.1271, 0.6972], ["O", "4a", 0.4759, 0.0603, 0.0397]], "relaxed_in": "r²SCAN", "starting_structure": "a calculated one from the Materials Project"}, "values": {"refractive_index_at_long_wavelengths": 1.6, "electronic_permittivity": 2.57, "refractive_index_at_589_nm": 1.62, "birefringence_at_long_wavelengths": 0.008, "birefringence_at_589_nm": 0.009, "abbe_number": 57, "onset_of_direct_absorption_at_1_per_μm_eV": 6.89, "onset_above_band_gap_eV": 0.06, "onset_of_direct_absorption_at_10_per_μm_eV": 7.05, "direct_absorption_at_589_nm_per_μm": 0, "efficiency_of_an_ideal_solar_cell_0.5_μm_thick_by_direct_absorption_percent": 0.0}, "ground_state": {"method": "r²SCAN", "program": "dft", "energy_above_hull_meV_per_atom": 0, "magnetic_order": "none"}, "notes_on_the_results": {"notes": ["Every transition is moved up by 1.37 eV, which makes the least direct gap 6.84 eV, as in HSE06. That is also its band gap.", "The transition across r²SCAN's least direct gap, at a point near k = (0, 0, 0.2), is weak: its Kane energy 2|p|²/m is 0.02 eV, as a mean over polarisations. The first transition at that point whose mean Kane energy is 1 eV or more lies 0.60 eV higher.", "The polarisations' onsets lie close together: their spread, from where one reaches 1 per μm to where all do, is 0.08 eV.", "Up to 14 eV, the mean ε₂, smoothed by 0.1 eV, has peaks of 3.1 at 7.5 eV, 2.2 at 9.1 eV, 2.1 at 10.5 eV and 2.6 at 12.4 eV."]}, "run_times": {"this_property": ["HSE06 single point with band energies (40 atoms, 16 k-points, bands at 4 k-points): 64 s on 16 vCPUs (AMD EPYC).", "r²SCAN single point with independent-particle optics (40 atoms, 36 k-points, 271 bands, k·p interpolation between the k-points): 65 s on 16 vCPUs (AMD EPYC).", "r²SCAN single point with independent-particle optics (40 atoms, 36 k-points, 1 k-point for the optics, 93 empty bands): 33 s on 16 vCPUs (AMD EPYC).", "Together these used 43 vCPU-minutes."]}}